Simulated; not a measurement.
{"molecule": "SiMe2(nPr)", "what": "The cross section and rate for the ionisation of dimethyl(propyl)silicon by electrons, with its polarisability, in the gas", "formula": "C5H13Si", "ligands": {"Me": "methyl", "nPr": "propyl"}, "about": "Each species is calculated as one molecule in vacuum, in its lowest form found. Molecules are chosen to fill series, and some have never been made.", "series": ["The ions of MMe2(nPr), in the gas", "The ions of Si(nPr)X2, in the gas", "The ions of SiMe2X, in the gas", "The ions of SiMeₙ(nPr), in the gas"], "method": {"structure": "The lowest form found of the neutral, a doublet, from starts that the learned potential OrbMol-v2 proposed. It was relaxed in ωB97X-D3(BJ), in PySCF.", "cross_section": "The binary-encounter-Bethe (BEB) model of Kim and Rudd (Phys. Rev. A 50, 3954), a formula with no fitted constant, on the binding and kinetic energies of Hartree–Fock orbitals from PySCF 2.15.1. Those are in def2-TZVP. The level with the largest share (96%) of the orbital that ωB97X-D3(BJ)'s ion lacks is moved to ωB97M-V's vertical ionisation energy, as is any that lies above that, and the others keep Hartree–Fock's energies, which are often too deep. The rates depend strongly on those levels, so they're rougher than the peak. It's the total over all the ions that a collision gives, but leaves out excitation followed by autoionisation. Orbitals of like energies are listed together. Atoms beyond Ne have that basis uncontracted, and SBKJC core potentials, after Huo and Kim (Chem. Phys. Lett. 319, 576). Ionisation from those cores is left out.", "on_G₀W₀'s_levels": "The same sum, on ωB97X-D3(BJ)'s orbitals in that basis, with their binding energies from PySCF's G₀W₀ (density-fitted, by analytic continuation), and with no level moved. Each estimates a band of the photoelectron spectrum, without spin–orbit coupling, though beyond about 20 eV a real band often breaks up into satellites. Levels that DFT puts deeper than 40 eV only keep DFT's energies, and are marked so. A level's make-up is Löwdin's, in the free atoms' orbitals. Each spin has levels of its own, which only roughly stand for the ion's multiplets.", "dipole_and_polarisability": "ωB97M-V without its VV10 term, in PySCF, with all electrons in x2c-TZVPPall and diffuse functions. The polarisability is the electronic part alone, from the dipole in small static fields."}, "checks_against_measurements": ["On 13 measured peak cross sections of main-group molecules (etchants, CO2 and halides of Si, Ga, Ge and Sn), BEB on Hartree–Fock's levels is off by a mean of 1.54 Å² (20.6%), and it misses the limits that were set beforehand (20% in values, 50% in their differences, and 85% of those with the right sign). Its mean signed error is -9.8%, and its largest is 3.71 Å². Its differences between related molecules are 38% off, and 10 of the 11 that are clearly not zero have the right sign. On those 13, BEB on G₀W₀'s levels is off by 22.7%, and misses the limits too. On 7 more (alcohols, oxides of nitrogen and C2H2), which are too few to judge, the two are off by 12.5% and 20.6%, or 16.1% and 19.5% with a rough value for SiMe4.", "The rates, and the cross sections away from the peak, aren't checked.", "On 240 measured photoelectron bands up to 20 eV, of 50 small closed-shell molecules with no metal (matched in order), G₀W₀ is off by a mean of 0.24 eV (1.6%) and at most 1.0 eV, which passes the limit of 3% that was set beforehand. On 58 measured first bands of closed shells, many with heavy atoms, G₀W₀ is off by a mean of 0.15 eV (1.3%) and at most 0.5 eV, which passes the limit of 3% that was set beforehand. Radicals' aren't checked.", "On 16 measured polarisabilities (of hydrides, halides, three metallocenes and OsO4), ωB97M-V is off by a mean of 0.31 Å³ (3.6%), which passes the limit of 6% that was set beforehand, as do its trends. It had no case like this one, so this counts as unchecked."], "vertical_ionisation_energy_eV": {"ωB97M-V": 6.92, "PBE0-D3(BJ)": 7.09, "r²SCAN-D4": 7.13, "B2GP-PLYP-D3(BJ)": 7.04, "CCSD(T)": 7.11}, "Hartree–Fock_orbitals_[binding_eV,kinetic_eV,electrons]": [[8.0, 18.4, 1, "moved to the ionisation energy"], [11.0, 29.4, 1], [11.2, 29.3, 1], [11.7, 28.8, 2], [12.9, 29.3, 2], [13.0, 32.9, 2], [13.6, 28.2, 2], [14.6, 26.1, 5], [14.9, 25.6, 2], [15.2, 24.5, 3], [15.8, 22.4, 1], [16.3, 24.0, 3], [17.1, 21.8, 1], [17.5, 20.2, 1], [21.6, 32.5, 2], [24.9, 33.8, 4], [25.9, 29.7, 2], [28.6, 33.9, 2], [305.0, 435.9, 10]], "BEB_cross_section_Å²": {"8 eV": 0.244, "10 eV": 0.678, "12 eV": 1.15, "15 eV": 2.61, "20 eV": 6.64, "30 eV": 12.4, "50 eV": 16.9, "70 eV": 17.6, "100 eV": 16.9, "200 eV": 13.1, "500 eV": 7.54, "1000 eV": 4.53}, "its_peak": {"eV": 70, "Å²": 17.6}, "BEB_rate_coefficient_for_Maxwellian_electrons_m³_per_s": {"kT = 2 eV": {"value": 8.4e-16, "with_the_methods'_highest_and_lowest_ionisation_energies": [7.5e-16, 8.4e-16]}, "kT = 3 eV": {"value": 4.7e-15, "with_the_methods'_highest_and_lowest_ionisation_energies": [4.4e-15, 4.7e-15]}, "kT = 5 eV": {"value": 2.6e-14, "with_the_methods'_highest_and_lowest_ionisation_energies": [2.5e-14, 2.6e-14]}, "kT = 10 eV": {"value": 1.3e-13, "with_the_methods'_highest_and_lowest_ionisation_energies": [1.2e-13, 1.3e-13]}}, "on_G₀W₀'s_levels": {"G₀W₀_levels_[binding_eV,kinetic_eV,electrons,make-up]": [[7.4, 18.6, 1, "64% Si 3p"], [10.4, 30.0, 2, "64% C 2p"], [11.0, 29.6, 2, "70% C 2p"], [12.2, 29.8, 2, "56% C 2p, 40% H 1s"], [12.2, 33.4, 2, "73% C 2p, 24% H 1s"], [12.8, 29.0, 2, "60% C 2p, 36% H 1s"], [13.8, 26.9, 6, "61% C 2p, 36% H 1s"], [14.3, 24.9, 4, "60% C 2p, 33% H 1s"], [14.7, 22.8, 1, "62% C 2p"], [15.2, 24.3, 3, "65% C 2p, 24% H 1s"], [16.0, 21.3, 2, "63% C 2p"], [19.4, 33.2, 2, "34% H 1s, 33% C 2s"], [22.0, 34.7, 4, "51% C 2s, 34% H 1s"], [22.7, 30.0, 2, "49% C 2s, 32% H 1s"], [24.8, 34.5, 2, "62% C 2s, 25% H 1s"], [279.1, 435.5, 10, "99% C 1s", "DFT's"]], "BEB_cross_section_Å²": {"8 eV": 0.111, "10 eV": 0.488, "12 eV": 1.12, "15 eV": 3.13, "20 eV": 7.78, "30 eV": 14.1, "50 eV": 18.8, "70 eV": 19.5, "100 eV": 18.6, "200 eV": 14.3, "500 eV": 8.16, "1000 eV": 4.89}, "its_peak": {"eV": 68, "Å²": 19.5}, "BEB_rate_coefficient_for_Maxwellian_electrons_m³_per_s": {"kT = 2 eV": 7.5e-16, "kT = 3 eV": 4.9e-15, "kT = 5 eV": 2.9e-14, "kT = 10 eV": 1.4e-13}, "agreement": "Its first level, at 7.40 eV, is 7% above ωB97M-V's vertical ionisation energy. Its peak is 11% above that on Hartree–Fock's levels, and its rate at kT = 3 eV is 4% above theirs."}, "in_ωB97M-V": {"dipole_moment_D": 0.66, "mean_polarisability_Å³": 14.3}, "atoms_in_ωB97X-D3(BJ)_Å": "Si 0.000 0.000 0.000; C -0.072 1.764 -0.650; H 0.918 2.123 -0.971; H -0.440 2.444 0.139; H -0.756 1.842 -1.510; C -1.730 -0.599 0.429; H -1.711 -1.624 0.832; H -2.389 -0.593 -0.453; H -2.181 0.058 1.194; C 3.342 -0.010 0.340; C 2.451 0.617 1.412; C 1.086 -0.070 1.544; H 4.324 0.486 0.287; H 3.514 -1.080 0.546; H 2.875 0.057 -0.657; H 2.977 0.590 2.383; H 2.303 1.687 1.183; H 0.501 0.404 2.356; H 1.216 -1.125 1.843", "run_times": ["ωB97X-D3(BJ) relaxations of a neutral species, with its vibrations, and its single points in four functionals and with spin–orbit coupling, and its ions at that structure, its Hartree–Fock orbitals and its dipole in small fields, in PySCF (19 atoms): 778 s on 8 vCPUs (AMD EPYC).", "ωB97X-D3(BJ) single points of a neutral and its cation, with the neutral's Hartree–Fock orbitals and G0W0 levels, in PySCF (19 atoms): 173 s on 4 vCPUs (Intel Xeon)."]}